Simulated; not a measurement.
{"formula": "LaPt4Al3", "space_group": "R-3m", "property": "relaxed structure and formation energy", "method": {"name": "r²SCAN", "program": "our DFT code", "known_error": "On alloys and other crystals with few anions or none in our tests, it missed measured formation enthalpies by 0.05 eV per atom and volumes by 1.5% on average. Its competing phases and elements may have used any of our builds. Put on one zero, their energies agreed within 0.13 meV per atom in nine of ten, but about one magnetic run in fifty ended in another state."}, "notes": ["A learned potential took the relaxation's first steps, and DFT finished it. No distortion of lower symmetry was looked for, except any that an order of spins or orbitals brings, so the crystal may be unstable against one.", "The values with spin–orbit coupling rest on a further run, with no atom moved. All the others leave it out. In our tests on six compounds, our DFT code and VASP differed by 0.01 eV per atom on average in the coupling's effect on the formation energy.", "The hull is built from a list of measured and predicted phases of these elements, in the same method. Most of those were relaxed by a learned potential and then loosely by DFT, which in a few left the potential's cell as it was.", "In our tests the cohesive energies of 22 transition metals missed by 0.4 eV per atom on average, and a compound carries its elements' errors in proportion.", "The states at the Fermi level are averaged over about 0.1 eV.", "A label such as Pt1 counts that element's sites, in the structure's order.", "The formation energy is relative to double hcp La, fcc Pt and fcc Al.", "Our list of phases has no other structure of this formula, so none was compared."], "structure": {"cell": {"a": 4.271, "c": 26.899}, "sites": [["La", "3a", 0, 0, 0], ["Pt", "6c", 0, 0, 0.1371], ["Pt", "6c", 0, 0, 0.4069], ["Al", "3b", 0, 0, 0.5], ["Al", "6c", 0, 0, 0.2379]], "relaxed_in": "r²SCAN", "before_relaxation": {"source": "a guess, made by putting other elements into another crystal's structure, and relaxing or resizing it with learned potentials", "space_group": "R-3m", "cell": {"a": 4.285, "c": 26.556}, "sites": [["La", "3a", 0, 0, 0], ["Pt", "6c", 0, 0, 0.1359], ["Pt", "6c", 0, 0, 0.4056], ["Al", "3b", 0, 0, 0.5], ["Al", "6c", 0, 0, 0.2387]]}}, "values": {"formation_energy_eV_per_atom": -1.171, "energy_above_hull_meV_per_atom": 0, "cohesive_energy_eV_per_atom": 5.85, "band_gap_eV": 0.0, "states_at_fermi_level_per_eV_per_atom": 0.26, "unenhanced_sommerfeld_coefficient_mJ_per_K2_per_mol_of_atoms": 0.6, "density_g_per_cm3": 11.73, "volume_Å3_per_atom": 17.7, "magnetic_order": "none", "formation_energy_with_spin_orbit_eV_per_atom": -1.143, "band_gap_with_spin_orbit_eV": 0.0, "states_at_fermi_level_with_spin_orbit_per_eV_per_atom": 0.26, "dimensions_of_bonding": 3, "is_polar": false, "nearest_neighbours_Å": {"Pt–Al": 2.5, "La–Pt": 3.16}, "neighbours": {"La": "6 Pt at 3.16 Å and 6 Al at 3.56 Å", "Pt1": "7 Al (3 at 2.59 and 4 at 2.71 Å) and 6 Pt (3 at 2.94 and 3 at 3.00 Å)", "Pt2": "4 Al (1 at 2.50 and 3 at 2.54 Å), 3 Pt at 3.00 Å and 3 La at 3.16 Å", "Al1": "8 Pt (2 at 2.50 and 6 at 2.59 Å) [cube]", "Al2": "7 Pt (3 at 2.54 and 4 at 2.71 Å), 3 Al at 3.12 Å and 3 La at 3.56 Å"}, "lowest_mixture_of_other_formulas": [{"formula": "LaPt3Al2", "space_group": "P6/mmm", "share_of_atoms": 0.75, "formation_energy_eV_per_atom": -1.191, "structure_is_from": "the Materials Project"}, {"formula": "PtAl", "space_group": "P2_13", "share_of_atoms": 0.25, "formation_energy_eV_per_atom": -1.11, "structure_is_from": "the Materials Project"}], "energy_above_that_mixture_meV_per_atom": -1}, "notes_on_the_results": {"notes": ["The relaxed crystal is itself among the listed phases, one built by analogy with a form of CePt₄Al₃.", "No lower state came from starting with parallel spins."]}, "run_times": {"relaxation_and_ground_state": ["The learned potential PET-MAD, first guess at the structure, which DFT may not use (8 atoms): 9 s on 4 vCPUs (AMD EPYC).", "Our DFT code, r²SCAN single point, 5 runs (8 atoms): from 9 s (81 k-points, spin-polarised) to 16 s (722 k-points) on 4 vCPUs (AMD EPYC), summing to 62 s.", "Our DFT code, r²SCAN relaxation (8 atoms, 338 k-points, 5 steps): 9 s on 16 vCPUs (AMD EPYC).", "Our DFT code, r²SCAN single point with band energies (8 atoms, 392 k-points, bands at 156 k-points): 7 s on 16 vCPUs (AMD EPYC).", "Our DFT code, r²SCAN single point with density of states (8 atoms, 196 k-points, 1,568-point k-mesh for the density of states): 17 s on 4 vCPUs (AMD EPYC).", "Our DFT code, r²SCAN+SOC single point with density of states (8 atoms, 196 k-points, 1,568-point k-mesh for the density of states): 20 s on 16 vCPUs (AMD EPYC).", "Together these used 15 vCPU-minutes."]}}